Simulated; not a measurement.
{"formula": "BaPd4Ga4", "space_group": "I4/m", "property": "orbital make-up of the electronic states", "method": {"name": "r²SCAN, with Löwdin's projections of the states", "program": "our DFT code", "known_error": "In our tests on 61 crystals, our DFT code and VASP agreed within 0.05 eV on a centre and 1 point on a share nine times in ten, but another choice of orbitals often changes a share by 10 to 60% of itself, and typically moves a centre by 0.1 eV, or by 0.3 for an early metal's d and 0.7 for a metal's p."}, "notes": ["Our DFT code projects the states on free atoms' orbitals, made orthogonal by Löwdin's method, and our own script averages over energy, so counts and shares are approximate.", "A shell's centre is the mean energy of the middle 80% of its filled states, over all its element's atoms, and its marks are the means around their 10% and 90% points. Its count includes its share of the bonds, so a formally empty shell has one too.", "Energies are from the Fermi level, and states are counted down to −12 eV, or −17 for Ba 5p, Ga 4s and Ga 4p. A shell may have gaps between its marks, so its centre is a mean and needn't be a level. Weight in a distant band can pull a mark far out, and the centre too.", "Densities of states are of both spins, and are converged to about 5%, except beside narrow peaks and in dips. Those at the Fermi level are averaged over about 0.1 eV, so beside a steep edge they take in its tail.", "The rest of the states lies in shells that aren't named, such as most elements' outer s, or in no orbital, as between the atoms. Most metals' empty p shells aren't projected on, so their neighbours' counts and shares take in part of that weight.", "The empty d shell of Ba is projected on for the shares, and not for the counts.", "The d shell of Ba is wide enough to take in part of the neighbours' states, so its weight at the Fermi level can be too high.", "These states are calculated without spin–orbit coupling, which would split Ba 5p."], "structure": {"cell": {"a": 8.831, "c": 4.515}, "sites": [["Ba", "2a", 0, 0, 0], ["Pd", "8h", 0.1247, 0.399, 0], ["Ga", "8h", 0.216, 0.6608, 0]], "relaxed_in": "r²SCAN", "starting_structure": "a calculated one from the Alexandria database"}, "values": {"filled_shells": {"Ba 5p": {"electrons_per_atom": 5.9, "centre_eV": -14.0, "lower_mark_eV": -14.1, "upper_mark_eV": -13.5}, "Pd 4d": {"electrons_per_atom": 9.3, "centre_eV": -3.37, "lower_mark_eV": -5.0, "upper_mark_eV": -1.9}, "Ga 4s": {"electrons_per_atom": 1.2, "centre_eV": -6.74, "lower_mark_eV": -8.7, "upper_mark_eV": -1.8}, "Ga 4p": {"electrons_per_atom": 2.2, "centre_eV": -3.11, "lower_mark_eV": -7.0, "upper_mark_eV": -0.5}}, "states_at_the_fermi_level_per_eV_per_atom": 0.3, "mean_states_per_eV_per_atom_in_ranges_from_the_fermi_level": {"−1.5 to 0 eV": 0.45, "−0.3 to 0 eV": 0.38, "0 to 0.3 eV": 0.27, "0 to 1.5 eV": 0.37}, "shares_at_the_fermi_level_percent": {"Ga 4p": 43, "Pd 4d": 26, "Ba 5d": 14, "Ga 4s": 8, "the rest": 8}, "states_at_the_fermi_level_per_eV_per_atom_of_its_element": {"Ba 5d": 0.38, "Pd 4d": 0.18, "Ga 4s": 0.056, "Ga 4p": 0.29}}, "ground_state": {"method": "r²SCAN", "program": "our DFT code", "energy_above_hull_meV_per_atom": 38, "magnetic_order": "none"}, "notes_on_the_results": {"notes": ["Within 1.5 eV of the Fermi level the density of states, per eV and atom and averaged over about 0.1 eV, is highest (0.51) at −0.55 eV. Within 1.5 eV of the Fermi level it is lowest (0.26) at +0.20 eV."]}, "run_times": {"this_property": ["Our DFT code, r²SCAN single point with density of states, 2 runs (9 atoms, 9×9×9 k-mesh, 16×16×16 k-mesh for the density of states): 43 to 61 s each on 16 vCPUs.", "Of these, the runs added for the analysis of the shells (methods run: r²SCAN) used 11 vCPU-minutes.", "Of these, the runs added for the analysis of the Fermi level (methods run: r²SCAN) used 16 vCPU-minutes.", "A calculation may also rest on runs that weren't added for it."]}}